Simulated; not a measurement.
{"formula": "Mg2NbPd9", "space_group": "P4/mmm", "property": "plasma frequency and Fermi velocity", "method": {"name": "r²SCAN", "program": "The DFT code and BoltzTraP2 26.3.1", "known_error": "In our tests on 28 metals, its plasma frequencies missed the measured ones by 13% in the median and were mostly too high, most of all in the magnets Fe and FeSn, at 1.7 and 2.6 times the measured."}, "notes": ["BoltzTraP2 interpolated the bands from 1800 irreducible k-points. The sums over the Fermi surface are at 300 K, without spin–orbit coupling. The plasma frequency is Drude's, unscreened. All electrons are taken to have one mean free path λ, which isn't calculated. Correlations that make electrons heavier are left out."], "structure": {"cell": {"a": 3.932, "c": 11.824}, "sites": [["Mg", "2g", 0, 0, 0.3362], ["Nb", "1a", 0, 0, 0], ["Pd", "1c", 0.5, 0.5, 0], ["Pd", "2e", 0, 0.5, 0.5], ["Pd", "2h", 0.5, 0.5, 0.3297], ["Pd", "4i", 0, 0.5, 0.1617]], "relaxed_in": "r²SCAN", "starting_structure": "a calculated one from the Alexandria database"}, "values": {"plasma_frequency_eV": 3.91, "rms_fermi_velocity_1e5_m_per_s": 3.88, "resistivity_times_mean_free_path_1e-16_ohm_m2": 14.7, "lowest_plasma_frequency_eV": 2.69, "highest_plasma_frequency_eV": 4.4, "resistivity_times_mean_free_path_along_best_axis_1e-16_ohm_m2": 12.5, "resistivity_times_mean_free_path_along_worst_axis_1e-16_ohm_m2": 22.8}, "ground_state": {"method": "r²SCAN", "program": "dft", "energy_above_hull_meV_per_atom": 17, "magnetic_order": "none"}, "notes_on_the_results": {"notes": ["The plasma frequency is 4.40 eV in the ab plane and 2.69 along c, with a root mean square of 3.91. On their own k-mesh, these sums have 0.59 states per eV and atom at the Fermi level.", "The resistivity times λ is 12.5 × 10⁻¹⁶ Ω m² in the ab plane and 22.8 along c, with a harmonic mean of 14.7."]}, "run_times": {"this_property": ["r²SCAN single point with band energies (12 atoms, 256 k-points, bands at 56 k-points): 22 s on 4 vCPUs (AMD EPYC).", "r²SCAN single point with band energies, 10 runs (12 atoms, 256 k-points): from 11 s (bands at 126 k-points) to 27 s (bands at 320 k-points) on 16 vCPUs (AMD EPYC), summing to 3.5 min.", "BoltzTraP2, band interpolation and Boltzmann transport, 5 runs (12 atoms): from 4 s (9 bands, 56 irreducible k-points) to 24 s (10 bands, 1,800 irreducible k-points) on 4 vCPUs (Intel Xeon), summing to 46 s.", "Together these used 60 vCPU-minutes."]}}